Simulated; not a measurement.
{"formula": "K2LiAlP2", "space_group": "Ibam", "property": "point defect", "of": {"defect": "Si on Al's site"}, "method": {"name": "r²SCAN supercell at one k-point, searched from several starting structures in PBEsol, corrected for its size, and set against HSE06's band edges", "program": "VASP 6.6.1, with our DFT code for the band edges and the permittivity, and pydefect 0.10.1 for the correction"}, "notes": ["Charges from +1 to −1 were calculated, in a supercell of 60 atoms whose images lie 12.1 Å apart. There, at one mean-value k-point, away from Γ, VASP relaxed nine defect structures with PBEsol, and then, with r²SCAN, the best at each charge that the defect held. A relaxation stops, often at its first step in the second functional, once it is predicted to gain under 4 meV more in the first or 8 meV in the second, and that gain is counted. One that runs out of steps may have up to 50 meV left. The size correction (after Kumagai and Oba) uses a static permittivity of 8.3 to 11.1 by axis.", "The remaining notes are on the crystal's structure and ground state.", "The gap in r²SCAN is typically 20 to 30% too narrow, by our tests."], "caution": "Some of these results are doubtful; see the notes after them.", "values": {"host_band_gap_eV": 2.64, "stable_charges": [1, 0, -1], "transition_levels": [{"charges": "+1/0", "above_valence_band_eV": 2.21, "below_conduction_band_eV": 0.43}, {"charges": "0/-1", "above_valence_band_eV": 2.45, "below_conduction_band_eV": 0.2}], "formation_energy_with_fermi_level_at_valence_band_top_eV": {"+1": -1.0, "0": 1.22, "-1": 3.67}, "formation_energy_with_fermi_level_in_mid_gap_eV": 0.33, "growth_for_these_energies": {"favours_the_defect": "most", "chemical_potentials_from_elements_at_0_K_eV": {"Si": -0.1, "Al": -1.14}, "in_equilibrium_with": ["solid Li₃P from the Materials Project", "solid K₇LiSi₈ from the Materials Project", "solid K₅SiP₃ (structure by analogy)", "solid K₂SiP₂ from the Materials Project"]}, "unpaired_electrons": {"+1": 0, "0": 1, "-1": 0}}, "structure": {"cell": {"a": 6.145, "b": 14.741, "c": 6.092}, "sites": [["K", "8j", 0.2265, 0.1741, 0], ["Li", "4a", 0, 0, 0.25], ["Al", "4b", 0.5, 0, 0.25], ["P", "8j", 0.2207, 0.4114, 0]], "relaxed_in": "r²SCAN", "starting_structure": "a calculated one from the Materials Project"}, "ground_state": {"method": "r²SCAN", "program": "our DFT code", "energy_above_hull_meV_per_atom": 0, "magnetic_order": "none"}, "notes_on_the_results": {"notes": ["Aligned by the mean electrostatic potential, HSE06's valence-band top lies 0.31 eV below r²SCAN's, and its conduction-band bottom 0.05 eV above r²SCAN's, whose gap is 2.28 eV with the supercell's settings. Unless it is said below, a deep level stays put while those edges move, so its depth changes by that edge's shift.", "At a charge of 0 the electron has a wide orbital made of the band's own states, so that electron's energy is counted from the conduction-band bottom, and moves with it from r²SCAN to HSE06.", "At a charge of +1, it has 4 P at 2.29 Å, where Al had 4 P at 2.42 Å. At a charge of 0, with one unpaired electron, it has 4 P at 2.37 Å, where Al had 4 P at 2.42 Å. At a charge of −1, it has 4 P at 2.50 Å, where Al had 4 P at 2.42 Å.", "The following capture's numbers are only for information, and aren't settled, since a carrier has a wide orbital, which so small a cell confines. At a charge of 0 the defect can capture a hole from the valence-band top, which frees 2.22 eV. The atoms then move, by 1.1 amu^½ Å in mass-weighted distance, and give 0.28 eV to phonons, so the emission peaks at 1.94 eV. Of that relaxation, 0.14 eV is the correction for the cell's size, mostly for the ions' polarisation beyond it. The motion and its forces are only those within the cell. By the forces that set off that motion, the phonons' mean energy is 38 meV, and so the Huang–Rhys factor is 7.3. That makes the band 0.24 eV wide at half its height in the cold, and 0.31 eV at 300 K. The two states' parabolas cross 3.3 eV up, which is the classical barrier to capture without light. Any error in HSE06's gap passes into these energies.", "With the Fermi level less than 1.00 eV above the valence-band top its energy is below zero, so it would form until it had pushed the Fermi level back.", "The charge 0 is stable by only 0.12 eV, which is within this method's error, so it may not be stable at all. Only the nearest neighbours are listed, so longer bonds may be left out. HSE06 often makes so wide a gap too narrow, by a few tenths of an eV or, in the widest, by over 2 eV, so levels may lie further from one edge or both than is given, and one just inside the true gap may be missed. The edges' error also passes into the formation energies of charged states, and of those with a shallow or localised carrier."], "on_the_method": {"known_error": "Twenty donors' levels were 0.15 eV from measured ones on average, but the seven deeper than 0.1 eV were 0.4 off and the worst 1.4; formation energies were 0.5 eV off for Schottky and Frenkel pairs, nearly all in halides, and a like calculation of neutral oxygen vacancies was 0.8 eV off."}}, "run_times": {"this_property": ["Our DFT code, r²SCAN single point (12 atoms, 32 k-points): 4 s on 4 vCPUs (AMD EPYC).", "Our DFT code, HSE06 single point with band energies (12 atoms, 32 k-points, bands at 8 k-points): 2.7 min on 16 vCPUs (Intel Xeon).", "Our DFT code, r²SCAN single point with band energies (12 atoms, 64 k-points, bands at 4 k-points): 10 s on 4 vCPUs (Intel Xeon).", "Our DFT code, r²SCAN DFPT Γ-point phonons, permittivity and Born charges with their ground state (12 atoms, 64 k-points, further k-points of its own for the field's response): 33 s on 4 vCPUs (AMD EPYC).", "pydefect, finite-size charge corrections, 10 runs: 2 to 3 s each on 4 vCPUs (AMD EPYC), summing to 29 s.", "Its runs, timed or not, include those on the perfect crystal, and any on an element, but not those behind its hull of competing phases."]}}